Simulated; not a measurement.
{"formula": "TiTa2O6", "space_group": "P4_2/mnm", "property": "electric field gradients and quadrupole couplings", "method": {"name": "r²SCAN+U (U = 1.4 eV on Ti)", "program": "dft", "known_error": "In our tests on 74 crystals, none a known magnet or with a U, 83 quadrupole couplings lay typically 10% from the measured ones, but small ones can be far off, and in four salts with nearly degenerate d orbitals Fe's Mössbauer splittings were mostly 1.6 to 3 times too large."}, "notes": ["The gradients are for atoms at rest. Vzz is the tensor's principal value of largest size. A coupling is the size of eQVzz/h, for the isotope's tabulated quadrupole moment Q (Stone, IAEA, INDC(NDS)-0833, 2021). A site's number counts its element's sites in the structure's order.", "Spin–orbit coupling is left out, which can move the gradients at and beside Ta. In our tests it moved some heavy elements' by next to nothing, and Bi's in Bi₂Se₃ by over half.", "The gradients are those of the magnetic state, whose order, uneven filling of the orbitals or slight distortion can give a site a gradient or an asymmetry that the structure's symmetry forbids. Where it makes a site's atoms differ, the largest is given. An NQR line leaves out the hyperfine field of that order, which would split it.", "The remaining notes are on the crystal's structure and ground state.", "r²SCAN+U can choose the wrong magnetic order, or give one to a crystal that really has none.", "A U can give moments to a compound with one d electron that really has none, as it does the metal SrVO₃, and VO₂, whose ions really pair."], "caution": "The crystal's structure or ground state is in some doubt; see the notes after the results.", "values": {"sites": {"Ti": {"Vzz_1e21_V_per_m2": -4.97, "asymmetry": 0.35, "Vzz_axis": "along c", "isotope": "49Ti", "quadrupole_coupling_size_MHz": 29.7, "highest_NQR_line_MHz": 6.27}, "Ta": {"Vzz_1e21_V_per_m2": 2.86, "asymmetry": 0.77, "isotope": "181Ta", "quadrupole_coupling_size_MHz": 219, "highest_NQR_line_MHz": 44.0}, "O1": {"Vzz_1e21_V_per_m2": 1.47, "asymmetry": 0.71, "isotope": "17O", "quadrupole_coupling_size_MHz": 0.907, "highest_NQR_line_MHz": 0.252}, "O2": {"Vzz_1e21_V_per_m2": -2.81, "asymmetry": 0.58, "isotope": "17O", "quadrupole_coupling_size_MHz": 1.74, "highest_NQR_line_MHz": 0.493}}}, "structure": {"cell": {"a": 4.814, "c": 9.144}, "sites": [["Ti", "2a", 0, 0, 0], ["Ta", "4e", 0, 0, 0.3292], ["O", "4f", 0.3139, 0.3139, 0], ["O", "8j", 0.2924, 0.2924, 0.3227]], "relaxed_in": "r²SCAN+U (U = 1.4 eV on Ti)", "starting_structure": "a calculated one from the Alexandria database"}, "ground_state": {"method": "r²SCAN+U", "program": "dft", "energy_above_hull_meV_per_atom": 18, "magnetic_order": "antiferromagnetic"}, "notes_on_the_results": {"notes": ["The remaining notes are on the crystal's structure and ground state.", "The electrons with a U may settle in several states, and this is the lowest that a search found in this cell."]}, "run_times": {"this_property": ["r²SCAN+U single point with electric field gradients (36 atoms, 96 k-points, spin-polarised): 46 s on 16 vCPUs (AMD EPYC)."]}}